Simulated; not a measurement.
{"material": "amorphous SiO₂/largely crystalline HfO₂ with an oxide layer of 75% Mg and 25% Zr", "family": "dipole layers between amorphous silica and largely crystalline hafnia", "design": {"dopant": "Zr", "codopant": "Mg", "share": 75}, "added_cations_1e14_per_cm2": {"Mg": 5.44, "Zr": 1.81}, "method": "Learned potentials made this structure. NEP89 quenched the two films, and PET-MAD relaxed them, and then, with every mass set to 25 u, melted the middle of the stack at 5000 K, held it at 3200 K for 4.5 ps, cooled it to 1400 K in 9 ps and then to 100 K, and relaxed it. r²SCAN at 500 eV (PAW, Γ point, dipole correction) then relaxed it for up to 12 steps, towards 0.12 eV/Å. Atoms tagged 0 stayed where the potentials put them, and those tagged 2 moved as one body. The undoped stacks' and crystalline oxides' values were calculated beforehand in the DFT code, with the same PAW files. A threshold shift is the vacuum step of a blank, which is the same stack with a layer of HfO₂, less this stack's.", "check_against_measurements": "This method missed its check: for six elements, differences between mean shifts were 0.32 V off, where 0.25 was allowed and predicting no change gives 0.44. That supports a large change's direction, and not its size. The other quantities are unchecked. No measured shift was compared for Zr.", "limits": "There is no silicon channel, gate metal or fixed charge, and the layer was put at the interface by hand. The potentials have no explicit long-range electrostatics. PET-MAD's energies favour large dipoles more than r²SCAN's do, so it probably exaggerates differences between layers. The slab's free faces can set its gap. The melt's height is fixed by an assumed volume for each oxide, which the added thickness mostly repeats.", "note": "This is one small glass. Its step scatters from glass to glass by 0.6 to 1.2 V, depending on the layer, so only the mean of many is a prediction. A state's shares are as the DFT code divides it among the atoms, and another division would give other shares.", "zero_of_the_shifts": "The blank only adds HfO₂ to HfO₂, which should shift nothing, yet its vacuum step lies 0.26 ± 0.05 V from that of the stack with no layer, for an unknown cause. So the zero of these shifts is unsure by about that much, and those from the blank were mostly more negative than the measured ones. This layer's mean shift is negative from the blank and positive from the stack with no layer, so the calculation doesn't show which way it moves a threshold.", "threshold_shift_of_all_cells_V": {"mean": -0.155, "standard_error": 0.074, "cells": 128, "mean_from_the_stack_with_no_layer": 0.11}, "r2SCAN": {"vacuum_step_hafnia_less_silica_eV": -2.288, "slab_gap_eV": 3.561, "highest_filled_state_shares": {"O": 0.94, "Si": 0.04, "Hf": 0.0, "Zr": 0.0, "Mg": 0.01}, "lowest_empty_state_shares": {"O": 0.39, "Si": 0.0, "Hf": 0.61, "Zr": 0.0, "Mg": 0.0}, "threshold_shift_V": 0.739, "largest_force_left_eV_per_angstrom": 0.108, "dopants": {"Mg": {"effective_coordination_number": 3.75, "oxygen_bond_angstrom": 1.985, "share_of_its_oxygens_on_Si": 0.42, "share_of_its_oxygens_on_Hf": 0.53}, "Zr": {"effective_coordination_number": 5.21, "oxygen_bond_angstrom": 2.083, "share_of_its_oxygens_on_Si": 0.17, "share_of_its_oxygens_on_Hf": 0.67}}, "Si_O_Si_bridges": 44, "oxygens_on_one_Si": 8, "O_O_bonds": 0}, "structure_from_the_learned_potentials": {"cell_angstrom": [10.5, 10.5, 28.0], "elements": "O O Si O O O O O O O Si O O O Si Si O O Si Si O O Si Si O O Si O Si Si O Si Si Si Si Si O Si Si O Si O Si O O O O O Si O O O O O O Si O O O O O O O Si O O Si O O O O O Hf O O Hf O O O O O Hf Hf Hf O Hf O O O O Hf O O O Hf O O Hf Hf O O O O O O O Hf O O O Hf Hf Hf O O O O O O O O Hf O O O Hf Hf Hf O Hf O Hf O O Hf O O O O Hf Hf Hf O O O O O Zr O Mg Zr O Mg O Mg O O Mg Mg Mg O O", "tags": "010111010010110100001001011111000111000000000101000011110111110111111000211212212211112222212211112211211212211121122121221121121222211211221221111111111111111111", "positions_angstrom": [[8.918, 8.432, 8.2], [2.902, 0.13, 12.069], [9.775, 1.052, 6.967], [7.134, 9.836, 10.324], [9.886, 7.89, 10.764], [5.136, 0.951, 10.788], [4.837, 8.443, 7.798], [7.718, 7.884, 12.156], [6.283, 1.078, 8.414], [0.777, 1.049, 6.379], [5.159, 6.885, 13.976], [5.702, 6.305, 5.37], [0.49, 1.0, 11.112], [4.918, 6.583, 9.831], [7.134, 6.383, 6.242], [1.626, 1.19, 12.319], [3.78, 4.45, 5.115], [2.109, 9.531, 5.254], [1.842, 8.138, 6.096], [5.511, 2.351, 7.769], [5.846, 8.217, 14.621], [2.535, 3.349, 7.069], [4.111, 5.93, 5.766], [8.044, 4.992, 10.08], [6.579, 3.515, 7.546], [0.898, 0.964, 13.712], [0.385, 1.783, 9.694], [3.977, 4.6, 11.47], [6.849, 9.253, 11.828], [9.479, 7.3, 9.302], [4.159, 5.885, 7.39], [8.142, 3.76, 7.268], [2.794, 3.078, 8.638], [2.562, 4.289, 12.253], [0.878, 4.826, 9.966], [9.126, 7.03, 11.95], [8.94, 2.442, 6.667], [2.239, 0.499, 5.953], [9.228, 8.556, 6.61], [8.087, 7.658, 5.84], [5.133, 6.892, 8.233], [8.111, 5.044, 6.243], [3.501, 2.99, 5.804], [4.367, 2.756, 8.837], [4.866, 2.257, 6.294], [0.098, 3.373, 10.02], [2.849, 6.98, 5.447], [6.52, 4.682, 10.565], [3.508, 9.333, 8.128], [3.264, 0.193, 7.234], [6.653, 6.576, 7.784], [2.259, 8.384, 7.665], [5.169, 9.105, 11.856], [8.104, 6.514, 9.547], [1.356, 5.168, 11.503], [4.158, 10.203, 11.115], [0.204, 7.961, 6.152], [2.296, 4.474, 9.269], [7.606, 1.927, 10.678], [5.562, 6.31, 12.504], [3.6, 7.399, 14.012], [7.275, 10.367, 12.939], [8.663, 4.085, 8.779], [6.61, 0.881, 10.023], [3.527, 9.632, 9.714], [8.377, 5.435, 15.554], [5.228, 5.553, 11.084], [1.912, 1.82, 9.117], [2.549, 4.771, 13.778], [9.102, 10.183, 6.358], [2.8, 1.732, 5.022], [9.939, 0.973, 8.587], [10.33, 7.945, 22.552], [5.03, 0.225, 15.199], [10.095, 6.974, 13.259], [6.83, 2.697, 22.554], [1.6, 5.082, 19.276], [1.583, 3.991, 22.926], [3.33, 1.222, 21.164], [5.031, 7.821, 19.181], [10.328, 9.197, 20.968], [3.33, 2.696, 22.552], [4.969, 1.516, 16.762], [0.041, 9.074, 18.795], [6.628, 0.064, 17.366], [6.818, 3.992, 15.334], [8.58, 1.552, 22.978], [3.33, 6.473, 21.166], [6.831, 6.472, 21.166], [8.578, 9.24, 22.926], [8.58, 5.36, 21.453], [7.04, 7.545, 17.671], [10.331, 6.475, 21.162], [1.579, 1.55, 22.976], [1.623, 1.228, 17.707], [8.891, 5.393, 11.511], [3.933, 7.977, 16.955], [10.254, 3.553, 18.897], [3.33, 7.946, 22.553], [5.08, 1.55, 22.978], [3.312, 0.008, 17.198], [3.34, 5.288, 17.267], [10.329, 1.223, 21.165], [1.589, 2.566, 19.203], [5.341, 5.651, 15.082], [5.08, 6.8, 22.978], [5.146, 6.444, 17.713], [6.829, 9.196, 20.969], [10.329, 3.947, 20.972], [5.029, 10.346, 19.372], [6.649, 9.203, 18.843], [8.572, 0.972, 17.271], [6.831, 7.945, 22.553], [8.692, 0.108, 15.514], [8.503, 5.066, 19.278], [5.076, 3.991, 22.926], [8.576, 3.992, 22.928], [1.773, 7.9, 18.696], [6.83, 1.223, 21.166], [10.34, 2.181, 17.31], [8.582, 6.8, 22.978], [5.08, 0.11, 21.453], [5.001, 3.062, 15.506], [10.276, 4.904, 17.424], [3.33, 3.946, 20.968], [3.299, 3.802, 18.803], [6.824, 3.559, 18.873], [1.579, 0.11, 21.451], [4.992, 5.113, 19.319], [5.08, 5.36, 21.454], [5.079, 9.24, 22.926], [8.578, 0.111, 21.453], [6.83, 3.945, 20.97], [5.073, 2.59, 18.657], [3.452, 9.114, 18.776], [1.578, 9.241, 22.924], [0.222, 10.211, 17.169], [8.63, 10.042, 19.048], [3.33, 9.195, 20.969], [10.33, 2.696, 22.554], [8.491, 6.068, 17.455], [1.579, 5.361, 21.454], [1.579, 6.8, 22.978], [8.5, 2.44, 19.076], [9.916, 7.457, 17.819], [1.047, 6.271, 15.568], [3.026, 2.574, 17.078], [1.344, 6.261, 17.496], [0.142, 6.074, 9.159], [0.17, 10.24, 14.999], [3.749, 9.121, 15.266], [1.667, 10.384, 19.319], [7.77, 1.751, 12.559], [2.263, 2.695, 12.129], [1.636, 7.254, 13.976], [1.805, 9.067, 14.905], [6.638, 4.975, 17.402], [10.017, 5.552, 14.577], [3.615, 4.455, 15.349], [6.894, 9.93, 14.821], [7.182, 2.514, 16.837], [7.602, 3.115, 13.87]]}, "structure_after_r2SCAN": {"cell_angstrom": [10.5, 10.5, 28.0], "elements": "O O Si O O O O O O O Si O O O Si Si O O Si Si O O Si Si O O Si O Si Si O Si Si Si Si Si O Si Si O Si O Si O O O O O Si O O O O O O Si O O O O O O O Si O O Si O O O O O Hf O O Hf O O O O O Hf Hf Hf O Hf O O O O Hf O O O Hf O O Hf Hf O O O O O O O Hf O O O Hf Hf Hf O O O O O O O O Hf O O O Hf Hf Hf O Hf O Hf O O Hf O O O O Hf Hf Hf O O O O O Zr O Mg Zr O Mg O Mg O O Mg Mg Mg O O", "tags": "010111010010110100001001011111000111000000000101000011110111110111111000211212212211112222212211112211211212211121122121221121121222211211221221111111111111111111", "positions_angstrom": [[8.918, 8.432, 8.2], [2.891, 0.089, 12.069], [9.775, 1.052, 6.967], [7.052, 9.738, 10.206], [9.851, 7.872, 10.726], [5.134, 0.904, 10.779], [4.837, 8.443, 7.798], [7.609, 7.78, 12.032], [6.283, 1.078, 8.414], [0.777, 1.049, 6.379], [5.037, 6.734, 13.812], [5.702, 6.305, 5.37], [0.459, 0.955, 11.09], [4.918, 6.566, 9.822], [7.134, 6.383, 6.242], [1.616, 1.152, 12.269], [3.78, 4.45, 5.115], [2.109, 9.531, 5.254], [1.842, 8.138, 6.096], [5.511, 2.351, 7.769], [5.697, 8.068, 14.451], [2.535, 3.349, 7.069], [4.111, 5.93, 5.766], [8.018, 4.956, 10.047], [6.579, 3.515, 7.546], [0.907, 0.956, 13.683], [0.383, 1.771, 9.681], [3.944, 4.519, 11.336], [6.768, 9.148, 11.699], [9.454, 7.283, 9.267], [4.159, 5.885, 7.39], [8.142, 3.76, 7.268], [2.794, 3.078, 8.638], [2.533, 4.228, 12.109], [0.843, 4.821, 9.9], [9.034, 6.987, 11.857], [8.94, 2.442, 6.667], [2.239, 0.499, 5.953], [9.228, 8.556, 6.61], [8.087, 7.658, 5.84], [5.133, 6.892, 8.233], [8.111, 5.044, 6.243], [3.501, 2.99, 5.804], [4.367, 2.756, 8.837], [4.866, 2.257, 6.294], [0.088, 3.36, 10.002], [2.849, 6.98, 5.447], [6.494, 4.587, 10.456], [3.508, 9.333, 8.128], [3.264, 0.193, 7.234], [6.653, 6.576, 7.784], [2.259, 8.384, 7.665], [5.098, 9.016, 11.772], [8.086, 6.495, 9.555], [1.322, 5.167, 11.438], [4.132, 10.174, 11.086], [0.204, 7.961, 6.152], [2.27, 4.482, 9.229], [7.653, 1.807, 10.644], [5.609, 6.094, 12.442], [3.5, 7.259, 13.637], [7.219, 10.237, 12.804], [8.663, 4.085, 8.779], [6.602, 0.82, 9.998], [3.465, 9.628, 9.704], [8.199, 5.352, 15.164], [5.215, 5.453, 10.987], [1.915, 1.818, 9.125], [2.495, 4.682, 13.626], [9.102, 10.183, 6.358], [2.8, 1.732, 5.022], [9.939, 0.973, 8.587], [10.176, 7.719, 22.101], [4.847, 0.095, 14.747], [9.987, 6.936, 13.154], [6.676, 2.471, 22.104], [1.412, 4.853, 18.862], [1.429, 3.764, 22.475], [3.176, 0.996, 20.714], [4.877, 7.63, 18.709], [10.175, 8.97, 20.518], [3.176, 2.47, 22.101], [4.845, 1.336, 16.294], [-0.093, 8.888, 18.365], [6.487, -0.194, 16.846], [6.733, 3.825, 14.987], [8.426, 1.325, 22.528], [3.176, 6.247, 20.716], [6.677, 6.246, 20.715], [8.425, 9.014, 22.476], [8.427, 5.134, 21.003], [6.902, 7.337, 17.266], [10.177, 6.248, 20.712], [1.425, 1.323, 22.526], [1.491, 1.046, 17.212], [8.852, 5.324, 11.478], [3.72, 7.785, 16.531], [10.117, 3.347, 18.454], [3.176, 7.72, 22.103], [4.926, 1.324, 22.527], [3.177, -0.164, 16.753], [3.172, 5.092, 16.92], [10.176, 0.997, 20.715], [1.472, 2.354, 18.72], [5.142, 5.56, 14.991], [4.927, 6.574, 22.528], [5.0, 6.237, 17.223], [6.675, 8.969, 20.519], [10.175, 3.721, 20.521], [4.886, 10.148, 18.916], [6.492, 8.997, 18.385], [8.458, 0.78, 16.869], [6.678, 7.719, 22.102], [8.604, -0.056, 15.126], [8.363, 4.842, 18.866], [4.922, 3.764, 22.476], [8.423, 3.766, 22.478], [1.62, 7.719, 18.301], [6.676, 0.997, 20.716], [10.19, 1.986, 16.87], [8.429, 6.573, 22.528], [4.926, -0.117, 21.003], [4.941, 2.87, 15.021], [10.109, 4.687, 16.99], [3.176, 3.72, 20.518], [3.171, 3.594, 18.377], [6.681, 3.335, 18.45], [1.425, -0.116, 21.0], [4.863, 4.903, 18.877], [4.926, 5.134, 21.003], [4.926, 9.014, 22.476], [8.425, -0.115, 21.002], [6.676, 3.719, 20.52], [4.911, 2.381, 18.224], [3.302, 8.911, 18.311], [1.424, 9.014, 22.474], [0.092, 10.012, 16.744], [8.473, 9.847, 18.613], [3.176, 8.968, 20.518], [10.176, 2.47, 22.104], [8.352, 5.891, 17.061], [1.425, 5.134, 21.003], [1.425, 6.574, 22.528], [8.364, 2.222, 18.658], [9.776, 7.257, 17.446], [0.896, 6.041, 15.226], [2.904, 2.434, 16.569], [1.184, 6.07, 17.117], [0.113, 6.067, 9.095], [0.034, 10.002, 14.636], [3.564, 8.992, 14.845], [1.521, 10.212, 18.865], [7.924, 1.533, 12.49], [2.24, 2.64, 11.99], [1.527, 7.006, 13.643], [1.637, 8.851, 14.499], [6.534, 4.748, 17.006], [9.863, 5.31, 14.217], [3.449, 4.121, 15.145], [6.741, 9.747, 14.64], [7.025, 2.297, 16.449], [7.811, 2.991, 13.692]]}, "run_times": ["melt and quench of 2 cells with the learned potential PET-MAD, 64 runs (162 atoms): 2,016 to 4,498 s each on 4 vCPUs (AMD EPYC, Intel Xeon).", "r²SCAN relaxation, 128 runs (162 atoms): 100 to 1,011 s each on 16 vCPUs (AMD EPYC, Intel Xeon).", "HSE06 single point, 4 runs (162 atoms): 415 to 846 s each on 16 vCPUs (AMD EPYC, Intel Xeon)."]}